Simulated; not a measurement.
{"formula": "C6H10N2S2", "space_group": "C2/c", "property": "electric field gradients and quadrupole couplings", "method": {"name": "r²SCAN+rVV10", "program": "dft", "known_error": "In our tests on 74 crystals, 83 quadrupole couplings of various elements lay typically 10% from the measured ones, and within 25% four times in five, though small ones can be far off."}, "notes": ["The gradients are for atoms at rest. Vzz is the tensor's principal value of largest size. A coupling is the size of eQVzz/h, for the isotope's tabulated quadrupole moment Q (Stone, IAEA, INDC(NDS)-0833, 2021). A site's number counts its element's sites in the structure's order.", "Our tests had no ²H, and no ¹⁴N in a molecule. Where water or a CH₃, NH₃ or NH₄ group turns, a measured coupling is an average, and can be far smaller."], "caution": "Some of these results are doubtful; see the notes after them.", "structure": {"cell": {"a": 10.379, "b": 7.323, "c": 10.208, "beta": 96.51}, "sites": [["C", "8f", 0.0451, 0.1325, 0.1964], ["C", "8f", 0.072, 0.1902, 0.747], ["C", "8f", 0.2061, 0.0431, 0.5914], ["H", "8f", 0.0988, 0.3075, 0.6901], ["H", "8f", 0.1245, 0.1972, 0.8461], ["H", "8f", 0.1674, 0.1241, 0.5058], ["H", "8f", 0.2103, 0.3869, 0.3565], ["H", "8f", 0.2648, 0.4096, 0.9409], ["N", "8f", 0.1071, 0.0237, 0.6799], ["S", "8f", 0.0593, 0.3207, 0.1061]], "relaxed_in": "r²SCAN+rVV10", "starting_structure": "a measured one from the Crystallography Open Database"}, "values": {"sites": {"C1": {"Vzz_1e21_V_per_m2": 2.65, "asymmetry": 0.51}, "C2": {"Vzz_1e21_V_per_m2": 3.35, "asymmetry": 0.31}, "C3": {"Vzz_1e21_V_per_m2": 3.66, "asymmetry": 0.23}, "H1": {"Vzz_1e21_V_per_m2": 2.66, "asymmetry": 0.07, "isotope": "2H", "quadrupole_coupling_size_MHz": 0.184, "highest_NQR_line_MHz": 0.141}, "H2": {"Vzz_1e21_V_per_m2": 2.61, "asymmetry": 0.05, "isotope": "2H", "quadrupole_coupling_size_MHz": 0.18, "highest_NQR_line_MHz": 0.137}, "H3": {"Vzz_1e21_V_per_m2": 2.69, "asymmetry": 0.06, "isotope": "2H", "quadrupole_coupling_size_MHz": 0.186, "highest_NQR_line_MHz": 0.143}, "H4": {"Vzz_1e21_V_per_m2": 2.66, "asymmetry": 0.07, "isotope": "2H", "quadrupole_coupling_size_MHz": 0.184, "highest_NQR_line_MHz": 0.141}, "H5": {"Vzz_1e21_V_per_m2": 2.75, "asymmetry": 0.06, "isotope": "2H", "quadrupole_coupling_size_MHz": 0.19, "highest_NQR_line_MHz": 0.145}, "N": {"Vzz_1e21_V_per_m2": -6.27, "asymmetry": 0.05, "Vzz_axis": "at 89° to its shortest bond (to C)", "isotope": "14N", "quadrupole_coupling_size_MHz": 3.1, "highest_NQR_line_MHz": 2.36}, "S": {"Vzz_1e21_V_per_m2": -20.8, "asymmetry": 0.84, "isotope": "33S", "quadrupole_coupling_size_MHz": 34.8, "highest_NQR_line_MHz": 19.4}}}, "ground_state": {"method": "r²SCAN+rVV10", "program": "dft", "energy_above_hull_meV_per_atom": 181, "magnetic_order": "none"}, "notes_on_the_results": {"notes": ["Among the atoms of N, Vzz lies along 2 different directions.", "By Löwdin's projections, N's p orbital along the axis of Vzz holds 1.48 electrons, and the two across it 1.18 each on average. These counts move charge from anions to cations, so they compare only between sites with like neighbours, and to about 0.03 electron. In our tests such counts followed large changes of a gradient, but not always those of about 10%.", "Where the asymmetry is near 1, Vzz's sign and axis say little.", "The remaining notes are on the crystal's structure and ground state.", "Its volume ends 6% smaller than in the measured structure from which it began. The calculation leaves out thermal and zero-point expansion.", "In our tests on crystals of molecules, so narrow a gap in r²SCAN+rVV10 was typically 25 to 40% narrower than HSE06's, which may itself be too narrow."]}, "run_times": {"this_property": ["r²SCAN+rVV10 single point with electric field gradients (40 atoms, 100 k-points): 11 s on 16 vCPUs (AMD EPYC).", "r²SCAN+rVV10 single point (40 atoms, 100 k-points): 14 s on 16 vCPUs (AMD EPYC).", "Together these used 6.7 vCPU-minutes."]}}